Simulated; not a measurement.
{"formula": "Sr3V2O8", "space_group": "R-3m", "property": "dielectric response", "method": {"name": "r²SCAN perturbation theory, at 0 K", "program": "dft", "known_error": "In our tests against measurements, in r²SCAN, electronic permittivities under 5, in transition metals' compounds, were typically 10% off (4 crystals)."}, "notes": ["The indices and the reflectance, at normal incidence, hold well below the gap and above the vibrations, and the polarisability is by Clausius and Mossotti's relation. A single permittivity is a mean over directions, and the single index and the reflectance follow from the mean electronic permittivity. The principal indices are listed lowest first, and the birefringence is their spread.", "Tensors have x along a and y in the plane of a and b, and a Born tensor is that of the atom at its site's listed position, with a row for each direction of the field. An element's sites are numbered in the structure's order.", "The listed frequencies are harmonic, at Γ and transverse, with each degenerate set given once, and a negative one is imaginary. Stability away from Γ wasn't calculated.", "The remaining notes are on the crystal's structure and ground state.", "In our tests on thirteen oxides of pentavalent V, the gap in r²SCAN was from 13% narrower than the measured one to 30% wider, and more often wider."], "caution": "Some of these results are doubtful; see the notes after them.", "values": {"static_permittivity": null, "electronic_permittivity": 3.59, "ionic_permittivity": null, "refractive_index": 1.89, "principal_refractive_indices": [1.891, 1.891, 1.903], "birefringence": 0.012, "reflectance_below_the_gap": 0.096, "electronic_polarisability_Å3_per_formula_unit": 20.2, "static_permittivity_tensor": null, "electronic_permittivity_tensor": [[3.57, 0, 0], [0, 3.57, 0], [0, 0, 3.62]], "born_charges_e": [{"site": "Sr1", "mean": 2.57, "tensor": [[2.78, 0, 0], [0, 2.78, 0], [0, 0, 2.15]]}, {"site": "Sr2", "mean": 2.87, "tensor": [[2.61, 0, 0], [0, 2.61, 0], [0, 0, 3.38]]}, {"site": "V", "mean": 3.39, "tensor": [[3.34, 0, 0], [0, 3.34, 0], [0, 0, 3.48]]}, {"site": "O1", "mean": -1.77, "tensor": [[-0.99, 0, 0], [0, -0.99, 0], [0, 0, -3.33]]}, {"site": "O2", "mean": -1.92, "tensor": [[-2.57, 0.78, 0.55], [0.78, -1.67, -0.32], [0.56, -0.32, -1.53]]}], "infrared_active_frequencies_cm-1": [13, 96, 166, 182, 212, 354, 373, 384, 810, 850, 900], "permittivity_that_each_adds": null, "other_optical_frequencies_cm-1": [-67, 74, 114, 139, 140, 170, 224, 329, 395, 436, 804, 872, 883], "highest_polar_longitudinal_frequency_cm-1": 973}, "structure": {"cell": {"a": 5.609, "c": 20.119}, "sites": [["Sr", "3a", 0, 0, 0], ["Sr", "6c", 0, 0, 0.202], ["V", "6c", 0, 0, 0.4061], ["O", "6c", 0, 0, 0.3219], ["O", "18h", 0.1659, 0.8341, 0.5652]], "relaxed_in": "r²SCAN", "starting_structure": "a calculated one from the Open Quantum Materials Database"}, "ground_state": {"method": "r²SCAN", "program": "dft", "energy_above_hull_meV_per_atom": 0, "magnetic_order": "none"}, "notes_on_the_results": {"notes": ["The static permittivity is too unsure to count as a result. A vibration at Γ is imaginary, at 67i cm⁻¹, so in r²SCAN the crystal would distort, unless zero-point motion or heat holds it. The ions' response holds only at a minimum. Moving the atoms along the vibration at 67i cm⁻¹ would lower the space group to R-3. As calculated, the static permittivity would be 164 in the plane of a and b and 8.84 along c, with a mean of 112.", "The lowest optical vibration's kinetic energy is 100% O, and the highest one's 91% O.", "By site, the lowest vibration's kinetic energy is 100% O2.", "The structure's symmetry forbids piezoelectricity.", "The remaining notes are on the crystal's structure and ground state.", "The crystal's relaxation began in space group C2 with 13 atoms in the primitive cell, and ended within 0.03 Å of the higher symmetry of space group R-3m."]}, "run_times": {"this_property": ["r²SCAN DFPT Γ-point phonons, permittivity and Born charges with their ground state (13 atoms, 48 k-points, further k-points of its own for the field's response): 27 s on 16 vCPUs (AMD EPYC)."]}}